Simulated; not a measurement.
{"formula": "MgPtAl3", "space_group": "Pnma", "property": "optical response and colour of a metal", "method": {"name": "r²SCAN", "program": "dft", "known_error": "In our tests on 21 metals, its reflectance near 633 nm missed the measured one by 4 percentage points in the median, but by 19 to 28 in copper, TiN and AuAl₂, and in an earlier test by 38 in VN."}, "notes": ["The spectrum is that of independent particles, without local fields or spin–orbit coupling. The free electrons' damping isn't calculated, but taken as 0.1 eV. The transitions between bands are smeared by 0.1 eV, and their lifetimes, which would smooth peaks and dips, are left out.", "A reflectance is a flat surface's at normal incidence, and the colour is that of its mirror reflection in daylight. They and ε are means over polarisations. The film is free-standing and has that mean ε, and the sunlight is AM1.5G. The sphere is far smaller than the wavelength, and a value for a range is a mean over photon energy.", "The lowest plasmon is taken as the first energy at which ε₁ rises through zero with an ε₂ under 2, or under 5 if that zero is sharp. The strongest peak of energy loss can lie far higher. Over 8 eV ε₁ often grazes zero, so the plasmon can be many eV wide, and another zero could have counted. Its energy hasn't been tested against measurement."], "values": {"unscreened_plasma_energy_of_free_electrons_eV": 4.33, "least_unscreened_plasma_energy_over_polarisations_eV": 3.27, "polarisation_of_plasmon_and_onset": "along b", "lowest_plasmon_eV": 16.4, "interband_onset_eV": null, "reflectance_percent": {"450 nm": 66, "550 nm": 67, "633 nm": 67, "650 nm": 67}, "permittivity_at_633_nm": {"ε1": -8.3, "ε2": 27}, "interband_ε2": {"0.5 eV": 68, "0.75 eV": 73, "1 eV": 69, "1.25 eV": 44, "1.5 eV": 34, "2 eV": 26, "3 eV": 13, "5 eV": 5.2}, "plasmonic_quality_−ε1/ε2_at_633_nm": 0.31, "colour_CIELAB": {"L*": 85, "a*": -1, "b*": 0, "C*": 1}, "sunlight_absorbed_by_an_opaque_piece_percent": 31, "daylight_through_a_10_nm_film_percent": 16, "width_of_hyperbolic_range_eV": 0.0, "absorption_of_a_small_sphere_in_water_um2_per_um3": {"400 to 700 nm": 13, "700 to 1350 nm": 3.3}, "mean_interband_ε2_from_800_to_2500_nm": 58}, "structure": {"cell": {"a": 8.243, "b": 3.948, "c": 10.895}, "sites": [["Mg", "4c", 0.1606, 0.25, 0.0181], ["Pt", "4c", 0.15, 0.25, 0.6311], ["Al", "4c", 0.0446, 0.25, 0.4137], ["Al", "4c", 0.3229, 0.25, 0.2844], ["Al", "4c", 0.4303, 0.25, 0.7132]], "relaxed_in": "r²SCAN", "starting_structure": "a calculated one from the Alexandria database"}, "ground_state": {"method": "r²SCAN", "program": "dft", "energy_above_hull_meV_per_atom": 73, "magnetic_order": "none"}, "notes_on_the_results": {"notes": ["The free electrons' plasma energy is 4.33 eV (3.3 along a, 5.7 along b and 3.7 along c). The plasmon is given for light polarised along b, where the crystal conducts best. With the transitions between bands, the lowest plasmon lies at 16.40 eV, where that polarisation's ε₁ rises through zero and ε₂, with the free electrons' part, is 0.50.", "For light polarised along b, the ε₂ of the transitions between bands is already over 1 at 0.3 eV, the lowest energy that is looked at, so no onset is given. A clear window, in which it stays under 1 just above the plasmon, is looked for only where the plasmon lies under 5 eV.", "At 633 nm, by axis, ε is 2.8 + 37i along a, −11 + 17i along b and −17 + 26i along c. Depending on the polarisation, it reflects 62% along a, 66% along b and 71% along c, a contrast of 9 points.", "The absorption of a small sphere of it in water has no strong, clear peak between 0.5 and 5 eV, but rises to 102 μm² per μm³ by 5 eV. The sphere's plasmon needs ε₁ near −3.5 and a small ε₂.", "From 0.36 eV to 1.05 eV, ε₁ is negative for one polarisation and positive for another, and that is the widest of several such stretches. But to count as hyperbolic it has to be larger in size than ε₂ in both, and no such range is 0.05 eV wide. Within that stretch it comes nearest at 0.68 eV, where ε is 13 + 82i along a, −32 + 77i along b and 24 + 75i along c."]}, "run_times": {"this_property": ["r²SCAN single point with independent-particle optics (20 atoms, 168 k-points, 84-point k-mesh for the optics, 202 bands, k·p interpolation between the k-points): 85 s on 16 vCPUs (Intel Xeon)."]}}